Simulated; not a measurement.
{"formula": "AuAsO3", "space_group": "C2/m", "property": "Bader charges", "method": {"name": "r²SCAN, with Bader's analysis of the density", "program": "our DFT code", "known_error": "In our tests on over 100 crystals, our DFT code's and VASP's mean charges of an element differed by 0.01 e in the median, and by about 0.3 e at most, in perchlorates, where our DFT code's match a calculation with all the electrons."}, "notes": ["A Bader charge is not an oxidation state: in a salt it's usually smaller, and in an alloy it also counts how the atoms share the space.", "Our own script averages the atoms' charges, and gives any maximum of the density on a bond between two like atoms of a non-metal or metalloid to those atoms.", "Electrons between the atoms, as in an electride, count as an atom's unless the density has a maximum there.", "The values leave out spin–orbit coupling."], "caution": "The crystal's structure or ground state is in some doubt; see the notes after the results.", "values": {"mean_charges_e": {"Au": 0.54, "As": 2.83, "O": -1.12}, "mean_basin_volumes_Å3": {"Au": 21.8, "As": 6.1, "O": 12.1}}, "structure": {"cell": {"a": 4.976, "b": 8.406, "c": 6.325, "beta": 104.47}, "sites": [["Au", "4g", 0, 0.1719, 0], ["As", "4h", 0, 0.3397, 0.5], ["O", "4i", 0.4386, 0, 0.6721], ["O", "8j", 0.1333, 0.1871, 0.3377]], "relaxed_in": "r²SCAN", "starting_structure": "a calculated one from the Open Quantum Materials Database"}, "ground_state": {"method": "r²SCAN", "program": "our DFT code", "energy_above_hull_meV_per_atom": 57, "magnetic_order": "none"}, "notes_on_the_results": {"notes": ["The remaining notes are on the crystal's structure and ground state.", "The ground state's bands, in r²SCAN, touch or overlap only slightly, and that functional can close a real gap."]}, "run_times": {"this_property": ["Our DFT code, r²SCAN single point with Bader charges (10 atoms, 700 k-points): 13 s on 16 vCPUs (AMD EPYC)."]}}